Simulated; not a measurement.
{"title": "HF breaking the last Si–Si back bond of (*Si)SiH₂Cl, with H₂O as the proton's relay, on Si(111), with one H on each top Si atom", "sort": "cleavage of the last back bond", "process": "chemical etching, by neutral molecules or atoms in a vacuum, with no ions, light or solvent", "equation": "(*Si)SiH₂Cl + HF(g) + H₂O(g) → *SiH + H₂O(g) + SiH₂ClF(g)", "notation": "A star marks an atom that is bound to the rest of the solid, a dot a dangling bond, and (g) one molecule or atom in the gas.", "surface": "Si(111), with one H on each top Si atom. In place of one H, a further Si atom with H, H and Cl was bound to the surface.", "molecules": ["HF, hydrogen fluoride", "H₂O, water"], "series": [{"series": "A molecule breaks one of a surface atom's bonds (the etchant: HF; the surface: Si(111), with one H on each top Si atom; the site: 1; the bond: to *Si (a back bond); the atom's end groups: H₂Cl; the atom's bonds to the solid: 1; the added atom: Si)", "what_changes": "the proton's relay", "here": "H₂O"}, {"series": "A molecule breaks one of a surface atom's bonds (the etchant: HF; the proton's relay: H₂O; the surface: Si(111), with one H on each top Si atom; the site: 1; the bond: to *Si (a back bond); the atom's bonds to the solid: 1; the added atom: Si)", "what_changes": "the atom's end groups", "here": "H₂Cl"}], "method": {"slab": "The slab was cut from the bulk crystal, with 3 bilayers and an H-capped back. The lowest bilayer and its H are held. For this record DFT relaxed all but the 27 held atoms of the slab's 75 (Si₅₅H₁₉Cl), in a periodic cell of 11.53 by 11.53 Å at 120° (1.15 nm²) that is 27.5 Å high. The cell's sides and the held atoms' places were set beforehand, with our DFT code, another plane-wave PAW code.", "dft": "Plane-wave PAW DFT in VASP 6.6.1, with a cutoff of 500 eV, a 2×2 mesh of k-points shifted from Γ by 0.5 and 0.5 of a step, Gaussian smearing of 0.01 eV and a dipole correction. Each gas is one molecule in a box, at the same cutoff. The PAW datasets are VASP's Cl_h, F_GW_new, H_GW, O_GW_new and Si, whose projectors are applied in real space on slabs. Structures were converged on r²SCAN+rVV10's own forces, to 0.03 eV/Å unless a doubt says otherwise, by our optimiser, in which a learned potential only chooses the next point. Each energy is then a single point from a fresh start, with its total moment held at a whole number. Where a closed shell on a slab had orbitals that polarise easily, or a narrow gap, a start with opposed moments was tried too, and a triplet if that won, if the gap was narrow or, in r²SCAN+rVV10, if one atom had filled and empty levels close together. A molecule with a small gap was tried at other total moments. Other methods began from r²SCAN+rVV10's moments, and on a slab kept an open shell's total. The lowest state is given, and that search can miss a lower one. The values in HSE06-D3(BJ), rev-vdW-DF2 and RPBE are such single points on r²SCAN+rVV10's structures, and not those methods' own minima or saddles. RPBE has no dispersion term, so can put a state that dispersion binds, as it does a large adsorbed molecule, far too high. Short launches in RPBE start each run, seed its spins, and print the charges of r²SCAN+rVV10's orbitals, which they then hold still. Their energies and forces, of which VASP can warn, aren't used. HSE06's exact exchange is on VASP's coarser grid (PRECFOCK = Fast), which by an estimate puts about 1% of such cases off by 0.02 to 0.05 eV, or over 10% of a small value.", "search": "Paths were searched with the potential PET-MAD (PET-MAD-S 1.6, learned from r²SCAN without spin), with D3(BJ) added. From 1 choice of reacting atoms it relaxed 207 poses with the bonds half made, tried to climb from 31 of them to saddles, and drove the bonds from 16 other starts, and found 42 paths, repeats included. 5 of the lowest paths were then tried in DFT. The record gives one that runs downhill from the gas if there is one, and otherwise the lowest, preferring those without side reactions. Each saddle has a negative curvature in DFT, and was followed down on both sides. A lower path, or another reaction altogether, may exist. Any barrier between the gas and the path's start wasn't searched for in DFT. Beside those counts, a second search from 40 new starts, with another learned potential, offered DFT one further path. The lowest product was also sought by a second search, from new starts.", "clusters": "A value “on a cluster” is the slab's in HSE06-D3(BJ), plus the named method's less HSE06-D3(BJ)'s on H14ClFOSi5, which is cut from each structure around the reacting atoms, with H on its 9 cut bonds. A gas is its own cluster. Those runs are PySCF's, all-electron and scalar-relativistic (X2C), with density fitting and no counterpoise correction. The functionals are in x2c-TZVPPall with added diffuse functions, and the VV10 and rVV10 terms are evaluated on densities that were converged without them. CCSD(T) is on restricted Hartree–Fock orbitals in x2c-TZVPPall, with a frozen core, and without the empty natural orbitals that MP2 and HSE06 hardly fill. MP2 adds those orbitals and the step to x2c-QZVPPall with diffuse functions, without extrapolating. Whatever the cluster leaves out, such as most of a molecule's binding by dispersion, stays the hybrid's. As a test of the cut, the change from r²SCAN+rVV10 to HSE06-D3(BJ) in the barrier differs by 0.01 eV between cluster and slab, or 1% of that value. In six steps of deposition, ωB97M-V's values on a cluster lay a mean 0.07 eV (6%) from its values on the whole slab in our DFT code, mostly binding more, and 0.19 eV (25%) for one adsorption.", "zero_point_terms": "They are harmonic, from the vibrations of 13 atoms at and around the reacting bonds, with all the others held. DFT's are from central differences of 0.03 Å, which soften the turning of an X–H, so that a free H₂'s or HF's reads up to about 200i cm⁻¹. "}, "known_errors": ["Where 17 saddles from the same search were set against experiments, mostly for small molecules on silicon and metals, r²SCAN+rVV10's energy from the gas was off by 0.38 eV on average (70% of their mean size), and too low in 16. Against seven measured activation energies of eliminations from silanes, halodisilanes and germanes in the gas, r²SCAN+rVV10 with zero-point terms was off by 0.18 eV on average (8%), and missed our mark on the changes between like reactions (0.28 eV off, or about 100% of their mean size). On those molecules ωB97M-V (7%) and CCSD(T) (5%) met our marks. The highest step of one atom's removal didn't predict the measured activation energies of eight whole etches of Si and SiO₂, and missed our mark. Three of those, all by halogens or their atoms, had a stage for which no path to a stable product was found, and the other five were off by 0.8 eV on average (about 80%). These checks, and any counts of repeated searches, are from calculations in our DFT code, another code. The quickest 26 of 28 steps that were searched afresh in both codes had the same sort of outcome, though in one a search found only a part of the path. Their r²SCAN+rVV10 barriers and other energies differed by a mean 0.018 eV (under 2%), and by at most 0.05 eV but for two reaction energies (0.13 and 0.28 eV), whose searches probably found different products. The other 2 weren't compared.", "In a random 44 steps with a whole barrier, a harder search from another seed moved that by a mean 0.04 eV (3%), and lowered no highest saddle by over 0.05 eV, but in two it found only a barrier 0.3 or 0.5 eV (5 or 48%) higher. Of eight with a partial or stray path, it lowered one by 1.05 eV (75% of those barriers' mean). Of 11 with no barrier, it gave a saddle in one. ", "Energies are electronic ones, extrapolated to no smearing, with no zero-point, thermal or entropy terms and no spin–orbit coupling. They hold for this slab and coverage, and the slab's size wasn't varied for this case."], "reacting_bonds": {"mechanism_searched": "The reacting Si atom gains F, and the Si atom from which it parts gains H. The proton goes by way of H₂O, which takes it and gives up one of its own.", "site_and_mechanism": "by a relay", "bonds_to_form": ["Si72–F76", "O78–H77", "Si46–H79"], "bonds_to_break": ["F76–H77", "O78–H79", "Si72–Si46"]}, "outcome": "Two saddles were found on the path.", "values": [{"quantity": "barrier", "definition": "The energy of saddle 2 less that of the path's start. It's the path's largest rise from a minimum to a later saddle. Each method takes its own largest such value, among the sound states that it calculated, so in CCSD(T) on a cluster, HSE06-D3(BJ), RPBE and ωB97M-V on a cluster it's from the path's start to saddle 1.", "eV": {"r²SCAN+rVV10": 1.04, "CCSD(T) on a cluster": 1.29, "HSE06-D3(BJ)": 1.19, "rev-vdW-DF2": 1.07, "RPBE": 1.32, "ωB97M-V on a cluster": 1.16}, "agreement": "The slab's 3 methods with dispersion span 0.15 eV, or 14% of r²SCAN+rVV10's value.", "zero_point_term_to_add_eV": {"r²SCAN+rVV10": 0.04}}, {"quantity": "saddle's energy from the gas", "definition": "The energy of saddle 2 less that of the reactants apart. It's negative where the saddle lies below the gas's level. Each method takes its own largest such value, among the sound states that it calculated, so in CCSD(T) on a cluster, HSE06-D3(BJ), RPBE and ωB97M-V on a cluster it's from the reactants apart to saddle 1.", "eV": {"r²SCAN+rVV10": 0.31, "CCSD(T) on a cluster": 0.69, "HSE06-D3(BJ)": 0.49, "rev-vdW-DF2": 0.38, "RPBE": 1.0, "ωB97M-V on a cluster": 0.51}, "agreement": "The slab's 3 methods with dispersion agree on the sign, and span 0.18 eV, or 58% of r²SCAN+rVV10's value. RPBE, without dispersion, has the same sign as r²SCAN+rVV10.", "zero_point_term_to_add_eV": {"r²SCAN+rVV10": 0.19}}, {"quantity": "reverse barrier", "definition": "The energy of saddle 2 less that of the path's end. It's the largest such rise on the way back from the path's end. Each method takes its own largest such value, among the sound states that it calculated, so in CCSD(T) on a cluster, HSE06-D3(BJ), RPBE and ωB97M-V on a cluster it's from the path's end to saddle 1.", "eV": {"r²SCAN+rVV10": 1.82, "CCSD(T) on a cluster": 2.16, "HSE06-D3(BJ)": 1.76, "rev-vdW-DF2": 1.73, "RPBE": 2.08, "ωB97M-V on a cluster": 2.03}, "agreement": "The slab's 3 methods with dispersion span 0.09 eV, or 5% of r²SCAN+rVV10's value.", "zero_point_term_to_add_eV": {"r²SCAN+rVV10": 0.1}}, {"quantity": "largest rise", "definition": "Each method's own largest rise from one state to a later one, between the reactants and the products, among the states that it calculated. In r²SCAN+rVV10 it's from the path's start to saddle 2.", "eV": {"r²SCAN+rVV10": 1.04, "CCSD(T) on a cluster": 1.29, "HSE06-D3(BJ)": 1.19, "rev-vdW-DF2": 1.07, "RPBE": 1.32, "ωB97M-V on a cluster": 1.16}, "agreement": "The slab's 3 methods with dispersion span 0.15 eV, or 14% of r²SCAN+rVV10's value.", "zero_point_term_to_add_eV": {"r²SCAN+rVV10": 0.04}}, {"quantity": "adsorption energy", "definition": "The energy of the path's start less that of the reactants apart. It's negative where the gas binds, before it reacts. Only places near the reacting sites were searched.", "eV": {"r²SCAN+rVV10": -0.73, "CCSD(T) on a cluster": -0.6, "HSE06-D3(BJ)": -0.7, "rev-vdW-DF2": -0.69, "RPBE": -0.32, "ωB97M-V on a cluster": -0.65}, "agreement": "The slab's 3 methods with dispersion agree on the sign, and span 0.04 eV, or 5% of r²SCAN+rVV10's value. RPBE, without dispersion, has the same sign as r²SCAN+rVV10.", "zero_point_term_to_add_eV": {"r²SCAN+rVV10": 0.14}}, {"quantity": "reaction energy", "definition": "The energy of the products apart less that of the reactants apart. It's negative where the step releases energy. The surface after was relaxed from this path's end, and may not be in its lowest form.", "eV": {"r²SCAN+rVV10": -1.1, "CCSD(T) on a cluster": -1.02, "HSE06-D3(BJ)": -0.77, "rev-vdW-DF2": -0.94, "RPBE": -1.26, "ωB97M-V on a cluster": -1.04}, "agreement": "The slab's 3 methods with dispersion agree on the sign, and span 0.33 eV, or 30% of r²SCAN+rVV10's value. RPBE, without dispersion, has the same sign as r²SCAN+rVV10.", "zero_point_term_to_add_eV": {"r²SCAN+rVV10": 0.02}}, {"quantity": "reaction energy before anything leaves", "definition": "The energy of the path's end less that of the reactants apart.", "eV": {"r²SCAN+rVV10": -1.51, "CCSD(T) on a cluster": -1.47, "HSE06-D3(BJ)": -1.27, "rev-vdW-DF2": -1.35, "RPBE": -1.08, "ωB97M-V on a cluster": -1.52}, "agreement": "The slab's 3 methods with dispersion agree on the sign, and span 0.24 eV, or 16% of r²SCAN+rVV10's value. RPBE, without dispersion, has the same sign as r²SCAN+rVV10.", "zero_point_term_to_add_eV": {"r²SCAN+rVV10": 0.08}}, {"quantity": "desorption energy of what leaves", "definition": "The energy of the products apart less that of the path's end. It includes the surface's relaxation afterwards, and no barrier to it was searched for.", "eV": {"r²SCAN+rVV10": 0.41, "CCSD(T) on a cluster": 0.45, "HSE06-D3(BJ)": 0.5, "rev-vdW-DF2": 0.41, "RPBE": -0.19, "ωB97M-V on a cluster": 0.48}, "agreement": "The slab's 3 methods with dispersion agree on the sign, and span 0.09 eV, or 22% of r²SCAN+rVV10's value. RPBE, without dispersion, has the opposite sign to r²SCAN+rVV10.", "zero_point_term_to_add_eV": {"r²SCAN+rVV10": -0.06}}], "rate_constants": {"about": "log₁₀ of rates in s⁻¹ over one saddle at one site, by harmonic transition-state theory. Each takes its method's energies, and r²SCAN+rVV10's quantum vibrations of the atoms that the zero-point terms cover, with those under 50 cm⁻¹ raised to that. The spread is that of the methods with dispersion. It isn't the whole error, since tunnelling, other paths, anharmonic motion and the other atoms' entropy are left out. None is given where a barrier is too low for the theory, or from a molecule that the method binds by under 3kT. They haven't been checked against measurements, and aren't rates of growth or etching.", "tables": [{"of": "From the path's start over saddle 2. The molecule can desorb instead, so this doesn't rank gases by how readily they react. In CCSD(T) on a cluster, RPBE and ωB97M-V on a cluster another of the path's rises is larger, so there the step can be slower than this.", "rates": [{"celsius": 25, "log10_per_second": {"r²SCAN+rVV10": -7.6, "CCSD(T) on a cluster": -10.1, "HSE06-D3(BJ)": -9.8, "rev-vdW-DF2": -8.1, "RPBE": -10.8, "ωB97M-V on a cluster": -7.9}, "spread_in_decades": 2.5}, {"celsius": 250, "log10_per_second": {"r²SCAN+rVV10": 0.0, "CCSD(T) on a cluster": -1.5, "HSE06-D3(BJ)": -1.3, "rev-vdW-DF2": -0.3, "RPBE": -1.9, "ωB97M-V on a cluster": -0.2}, "spread_in_decades": 1.5}, {"celsius": 600, "log10_per_second": {"r²SCAN+rVV10": 3.9, "CCSD(T) on a cluster": 3.0, "HSE06-D3(BJ)": 3.1, "rev-vdW-DF2": 3.7, "RPBE": null, "ωB97M-V on a cluster": 3.8}, "spread_in_decades": 0.9}]}, {"of": "Backwards from the path's end over saddle 2. The molecule can desorb instead, so this doesn't rank gases by how readily they react. In CCSD(T) on a cluster and ωB97M-V on a cluster another of the path's rises is larger, so there the step can be slower than this.", "rates": [{"celsius": 25, "log10_per_second": {"r²SCAN+rVV10": -21.9, "CCSD(T) on a cluster": -26.0, "HSE06-D3(BJ)": -20.7, "rev-vdW-DF2": -20.4, "RPBE": null, "ωB97M-V on a cluster": -23.9}, "spread_in_decades": 5.6}, {"celsius": 250, "log10_per_second": {"r²SCAN+rVV10": -8.3, "CCSD(T) on a cluster": -10.7, "HSE06-D3(BJ)": -7.7, "rev-vdW-DF2": -7.5, "RPBE": null, "ωB97M-V on a cluster": -9.5}, "spread_in_decades": 3.2}, {"celsius": 600, "log10_per_second": {"r²SCAN+rVV10": -1.2, "CCSD(T) on a cluster": -2.6, "HSE06-D3(BJ)": -0.8, "rev-vdW-DF2": -0.7, "RPBE": null, "ωB97M-V on a cluster": -1.9}, "spread_in_decades": 1.9}]}]}, "notes": ["A separate search over sites and conformers found no product of this equation alone that lies more than 0.05 eV below this path's."], "states": {"about": "All of these are r²SCAN+rVV10's, unless a key names another method. An atom's number is its place in the cell, and a bonded neighbour is any atom within about 1.3 times the sum of the covalent radii, which at a saddle can be a mere contact. Energies count from the surface before the step, with any arriving gas far away. An imaginary wavenumber is from DFT's curvature along a direction that the optimiser's model gave, so its size is roughly a lower limit. Stiff vibrations are the harmonic ones above 1300 cm⁻¹, of the atoms around the reacting bonds alone. A slab's gap and edges are those of the whole thin slab at its k-points, surface states and underside included, so they aren't the material's own. Those points omit Γ, so they can overstate even the slab's gap, and serve only to compare states. Where a molecule has no bound empty level, its LUMO is a state of its box. The dipole is the whole cell's, and is positive where its positive end is on top. Bader's charges are left out where their basins were doubtful, and on a slab with covalent bonds between like atoms, where their signs can mislead. Hirshfeld's are on another scale, and are usually several times smaller. ", "in_order": [{"state": "the surface before the step", "is": "a minimum", "lengths_Å": {"Si72–Si46": 2.34}, "stiff_vibrations_per_cm": [2207, 2219], "bonded_neighbours_Å": {"Si46": "Si72 2.34, Si45 2.35, Si43 2.35, Si37 2.35", "Si72": "H73 1.48, H74 1.48, Cl75 2.06, Si46 2.34"}, "hirshfeld_charges_e": {"Si46": -0.01, "Si72": 0.24}, "gap_eV": {"r²SCAN+rVV10": 1.43, "HSE06-D3(BJ)": 1.85}, "band_edges_from_the_vacuum_eV": {"r²SCAN+rVV10": {"highest_filled": -5.23, "lowest_empty": -3.8}, "HSE06-D3(BJ)": {"highest_filled": -5.5, "lowest_empty": -3.65}}, "dipole_e_Å": -0.1}, {"state": "the first arriving gas", "is": "a molecule of HF", "lengths_Å": {"F76–H77": 0.92}, "stiff_vibrations_per_cm": [4055], "bonded_neighbours_Å": {"F76": "H77 0.92", "H77": "F76 0.92"}, "hirshfeld_charges_e": {"F76": -0.22, "H77": 0.22}, "homo_lumo_gap_eV": {"r²SCAN+rVV10": 9.72, "HSE06-D3(BJ)": 10.73}}, {"state": "the second arriving gas", "is": "a molecule of H₂O", "lengths_Å": {"O78–H79": 0.96}, "stiff_vibrations_per_cm": [1629, 3778, 3882], "bonded_neighbours_Å": {"O78": "H79 0.96, H80 0.96", "H79": "O78 0.96"}, "hirshfeld_charges_e": {"O78": -0.31, "H79": 0.15}, "homo_lumo_gap_eV": {"r²SCAN+rVV10": 7.19, "HSE06-D3(BJ)": 7.95}}, {"state": "the path's start", "is": "a minimum", "energy_eV": -0.73, "lengths_Å": {"Si72–F76": 4.17, "O78–H77": 1.62, "Si46–H79": 4.68, "F76–H77": 0.95, "O78–H79": 0.97, "Si72–Si46": 2.34}, "stiff_vibrations_per_cm": [1622, 2213, 2231, 3362, 3675, 3810], "bonded_neighbours_Å": {"Si46": "Si72 2.34, Si37 2.35, Si43 2.35, Si45 2.35", "Si72": "H74 1.48, H73 1.48, Cl75 2.09, Si46 2.34", "F76": "H77 0.95", "H77": "F76 0.95", "O78": "H80 0.96, H79 0.97", "H79": "O78 0.97"}, "hirshfeld_charges_e": {"Si46": -0.01, "Si72": 0.25, "F76": -0.26, "H77": 0.12, "O78": -0.22, "H79": 0.12}, "gap_eV": {"r²SCAN+rVV10": 1.43, "HSE06-D3(BJ)": 1.85}, "dipole_e_Å": -0.41}, {"state": "saddle 1", "is": "a saddle", "energy_eV": 0.29, "lengths_Å": {"Si72–F76": 1.72, "O78–H77": 1.05, "Si46–H79": 3.82, "F76–H77": 1.38, "O78–H79": 1.01, "Si72–Si46": 2.54}, "angles_deg": {"H77–F76–Si72": 123, "Si46–Si72–F76": 89, "F76–H77–O78": 173, "H79–O78–H77": 105, "O78–H79–Si46": 83, "Si72–Si46–H79": 79}, "stiff_vibrations_per_cm": [1634, 1685, 2099, 2223, 2391, 2996, 3146], "bonded_neighbours_Å": {"Si46": "Si37 2.36, Si43 2.36, Si45 2.36, Si72 2.54", "Si72": "H73 1.48, H74 1.49, F76 1.72, Cl75 2.13, Si46 2.54", "F76": "Si72 1.72", "H77": "O78 1.05", "O78": "H80 1.00, H79 1.01, H77 1.05", "H79": "O78 1.01"}, "hirshfeld_charges_e": {"Si46": -0.06, "Si72": 0.27, "F76": -0.15, "H77": 0.15, "O78": -0.08, "H79": 0.15}, "gap_eV": {"r²SCAN+rVV10": 1.42, "HSE06-D3(BJ)": 1.84}, "dipole_e_Å": -0.28}, {"state": "intermediate 1", "is": "a minimum", "energy_eV": 0.23, "lengths_Å": {"Si72–F76": 1.64, "O78–H77": 1.01, "Si46–H79": 3.52, "F76–H77": 1.54, "O78–H79": 1.01, "Si72–Si46": 3.12}}, {"state": "saddle 2", "is": "a saddle", "energy_eV": 0.31, "lengths_Å": {"Si72–F76": 1.64, "O78–H77": 1.01, "Si46–H79": 2.84, "F76–H77": 1.55, "O78–H79": 0.99, "Si72–Si46": 3.45}, "angles_deg": {"H77–F76–Si72": 128, "Si46–Si72–F76": 84, "F76–H77–O78": 171, "H79–O78–H77": 105, "O78–H79–Si46": 116, "Si72–Si46–H79": 79}, "imaginary_wavenumber_per_cm": 303, "stiff_vibrations_per_cm": [1633, 1650, 2305, 2348, 2720, 3053, 3287], "bonded_neighbours_Å": {"Si46": "Si37 2.36, Si43 2.37, Si45 2.37", "Si72": "H73 1.46, H74 1.46, F76 1.64, Cl75 2.05", "F76": "Si72 1.64", "H77": "O78 1.01", "O78": "H79 0.99, H77 1.01, H80 1.02", "H79": "O78 0.99"}, "hirshfeld_charges_e": {"Si46": -0.14, "Si72": 0.38, "F76": -0.15, "H77": 0.16, "O78": -0.07, "H79": 0.17}, "gap_eV": {"r²SCAN+rVV10": 1.41, "HSE06-D3(BJ)": 1.83}, "dipole_e_Å": 0.3}, {"state": "the path's end", "is": "a minimum", "energy_eV": -1.51, "lengths_Å": {"Si72–F76": 1.6, "O78–H77": 0.96, "Si46–H79": 1.49, "F76–H77": 2.02, "O78–H79": 2.65, "Si72–Si46": 4.01}, "stiff_vibrations_per_cm": [1631, 2169, 2281, 2304, 3744, 3851], "bonded_neighbours_Å": {"Si46": "H79 1.49, Si43 2.34, Si37 2.34, Si45 2.35", "Si72": "H73 1.47, H74 1.47, F76 1.60, Cl75 2.03", "F76": "Si72 1.60", "H77": "O78 0.96", "O78": "H80 0.96, H77 0.96", "H79": "Si46 1.49"}, "hirshfeld_charges_e": {"Si46": 0.07, "Si72": 0.41, "F76": -0.17, "H77": 0.12, "O78": -0.28, "H79": -0.07}, "gap_eV": {"r²SCAN+rVV10": 1.43, "HSE06-D3(BJ)": 1.85}, "dipole_e_Å": 0.05}, {"state": "the surface after the step", "is": "a minimum", "lengths_Å": {"Si46–H79": 1.5}, "stiff_vibrations_per_cm": [2144], "bonded_neighbours_Å": {"Si46": "H79 1.50, Si43 2.35, Si45 2.35, Si37 2.35", "H79": "Si46 1.50"}, "hirshfeld_charges_e": {"Si46": 0.06, "H79": -0.07}, "gap_eV": {"r²SCAN+rVV10": 1.43, "HSE06-D3(BJ)": 1.85}, "band_edges_from_the_vacuum_eV": {"r²SCAN+rVV10": {"highest_filled": -5.05, "lowest_empty": -3.62}, "HSE06-D3(BJ)": {"highest_filled": -5.27, "lowest_empty": -3.42}}, "dipole_e_Å": 0.0}, {"state": "the first leaving gas", "is": "a molecule of H₂O", "lengths_Å": {"O78–H77": 0.96}, "stiff_vibrations_per_cm": [1633, 3778, 3881], "bonded_neighbours_Å": {"H77": "O78 0.96", "O78": "H80 0.96, H77 0.96"}, "hirshfeld_charges_e": {"H77": 0.15, "O78": -0.31}, "homo_lumo_gap_eV": {"r²SCAN+rVV10": 7.2, "HSE06-D3(BJ)": 7.96}}, {"state": "the second leaving gas", "is": "a molecule of SiH₂ClF", "lengths_Å": {"Si72–F76": 1.59}, "stiff_vibrations_per_cm": [2268, 2281], "bonded_neighbours_Å": {"Si72": "H73 1.47, H74 1.47, F76 1.59, Cl75 2.03", "F76": "Si72 1.59"}, "hirshfeld_charges_e": {"Si72": 0.44, "F76": -0.2}, "homo_lumo_gap_eV": {"r²SCAN+rVV10": 7.66, "HSE06-D3(BJ)": 8.26}}]}, "structures": {"about": "Positions in Å of the reacting groups and the atoms that hold them, with the vacuum along +z. The minima and saddles are r²SCAN+rVV10's. The slab is periodic in its plane, so two bonded atoms may be printed a cell apart.", "the path's start": "Si37 5.78 5.55 13.77; Si43 1.92 5.55 13.78; Si45 3.85 2.21 13.75; Si46 3.85 4.43 14.52; Si72 3.93 4.21 16.84; H73 5.21 3.61 17.28; H74 2.79 3.42 17.36; Cl75 3.81 6.07 17.78; F76 7.79 3.75 18.36; H77 7.55 4.67 18.34; O78 7.10 6.22 18.23; H79 6.14 6.30 18.15; H80 7.45 6.68 17.46", "saddle 1": "Si37 5.71 5.52 13.77; Si43 1.97 5.51 13.79; Si45 3.84 2.27 13.80; Si46 3.85 4.44 14.73; Si72 3.22 3.82 17.12; H73 4.22 2.74 17.26; H74 2.01 3.42 16.34; Cl75 2.16 3.70 18.96; F76 3.95 5.27 17.67; H77 5.28 5.57 17.46; O78 6.25 5.92 17.31; H79 6.16 6.73 16.73; H80 6.77 5.26 16.78", "saddle 2": "Si37 5.67 5.50 13.75; Si43 2.00 5.51 13.80; Si45 3.85 2.31 13.82; Si46 3.85 4.45 14.84; Si72 3.22 2.83 17.82; H73 3.97 1.97 16.90; H74 2.03 3.54 17.35; Cl75 2.70 1.73 19.46; F76 4.29 3.91 18.43; H77 5.33 4.78 17.67; O78 5.97 5.46 17.30; H79 5.44 5.98 16.63; H80 6.67 4.97 16.73", "the path's end": "Si37 5.77 5.55 13.79; Si43 1.92 5.55 13.75; Si45 3.85 2.22 13.78; Si46 3.84 4.45 14.52; Si72 2.90 2.81 18.06; H73 3.98 2.22 17.27; H74 1.76 3.33 17.28; Cl75 2.21 1.43 19.39; F76 3.51 4.03 18.90; H77 5.05 5.15 18.24; O78 5.74 5.39 17.60; H79 3.82 4.48 16.01; H80 6.37 5.90 18.11"}, "run_times": ["relaxations with the learned potential PET-MAD and D3(BJ) (75 atoms): 50 s on 8 vCPUs (AMD EPYC).", "search for the step's paths with the learned potential PET-MAD and D3(BJ) (80 atoms): 5,834 s on 16 vCPUs (AMD EPYC).", "starts for a second search with the learned potential PET-MAD and D3(BJ) (80 atoms): 245 s on 8 vCPUs (AMD EPYC).", "searches for saddles and their ends with a learned potential, and not DFT (80 atoms): 174 s on one shared H100.", "single points on a second search's paths with the learned potential PET-MAD and D3(BJ) (80 atoms): 48 s on 4 vCPUs (Intel Xeon).", "search for the lowest product with the learned potential PET-MAD and D3(BJ), 2 runs (77 to 80 atoms): 92 to 149 s each on 16 vCPUs (AMD EPYC).", "first guesses at the step's saddles with the learned potential PET-MAD and D3(BJ) (77 atoms): 263 s on 16 vCPUs (AMD EPYC).", "relaxations with a learned potential, and not DFT (72 atoms): 11 s on one shared H100.", "checks of the proposed structures with the learned potential PET-MAD and D3(BJ) (77 atoms): 30 s on 8 vCPUs (AMD EPYC).", "single points of a molecule or a capped cluster in HSE06-D3(BJ), ωB97M-V, r²SCAN+rVV10, in a triple-zeta basis, in PySCF, 10 runs (2 to 22 atoms): 9 to 162 s each on 8 vCPUs (AMD EPYC).", "CCSD(T) of a molecule or a capped cluster in a triple-zeta basis, with MP2 in a quadruple-zeta one, in PySCF, 6 runs (2 to 17 atoms): 6 to 234 s each on 8 vCPUs (AMD EPYC).", "CCSD(T) of a molecule or a capped cluster in a triple-zeta basis, with MP2 in a quadruple-zeta one, in PySCF, 4 runs (22 atoms): 510 to 1,072 s each on 16 vCPUs (AMD EPYC, Intel Xeon)."]}